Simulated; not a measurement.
{"formula": "SrMgIn2Ga2", "space_group": "P-3m1", "property": "plasma frequency and Fermi velocity", "method": {"name": "r²SCAN", "program": "The DFT code and BoltzTraP2 26.3.1", "known_error": "In our tests on 28 metals, its plasma frequencies missed the measured ones by 13% in the median and were mostly too high, most of all in the magnets Fe and FeSn, at 1.7 and 2.6 times the measured."}, "notes": ["BoltzTraP2 interpolated the bands from 423 irreducible k-points. The sums over the Fermi surface are at 300 K, without spin–orbit coupling. The plasma frequency is Drude's, unscreened. All electrons are taken to have one mean free path λ, which isn't calculated. Correlations that make electrons heavier are left out."], "structure": {"cell": {"a": 4.816, "c": 7.285}, "sites": [["Sr", "1a", 0, 0, 0], ["Mg", "1b", 0, 0, 0.5], ["In", "2d", "1/3", "2/3", 0.2979], ["Ga", "2d", "1/3", "2/3", 0.7094]], "relaxed_in": "r²SCAN", "starting_structure": "a calculated one from the Alexandria database"}, "values": {"plasma_frequency_eV": 6.2, "rms_fermi_velocity_1e5_m_per_s": 9.1, "resistivity_times_mean_free_path_1e-16_ohm_m2": 12.6, "lowest_plasma_frequency_eV": 4.61, "highest_plasma_frequency_eV": 6.86, "resistivity_times_mean_free_path_along_best_axis_1e-16_ohm_m2": 10.9, "resistivity_times_mean_free_path_along_worst_axis_1e-16_ohm_m2": 18.5}, "ground_state": {"method": "r²SCAN", "program": "dft", "energy_above_hull_meV_per_atom": 88, "magnetic_order": "none"}, "notes_on_the_results": {"notes": ["The plasma frequency is 6.86 eV in the ab plane and 4.61 along c, with a root mean square of 6.20. On their own k-mesh, these sums have 0.43 states per eV and atom at the Fermi level.", "The resistivity times λ is 10.9 × 10⁻¹⁶ Ω m² in the ab plane and 18.5 along c, with a harmonic mean of 12.6."]}, "run_times": {"this_property": ["r²SCAN single point with band energies, 2 runs (6 atoms, 384 k-points): 13 s (bands at 80 k-points) and 14 s (bands at 173 k-points) on 4 vCPUs (AMD EPYC).", "r²SCAN single point with band energies, 3 runs (6 atoms, 384 k-points): from 7 s (bands at 423 k-points) to 10 s (bands at 320 k-points) on 16 vCPUs (AMD EPYC), summing to 25 s.", "BoltzTraP2, band interpolation and Boltzmann transport, 3 runs (6 atoms): from 14 s (5 bands, 423 irreducible k-points) to 21 s (5 bands, 173 irreducible k-points) on 4 vCPUs (AMD EPYC), summing to 51 s.", "Together these used 12 vCPU-minutes."]}}